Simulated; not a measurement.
{"material": "amorphous Hf₉₅Si₅ oxynitride with 50% N", "nominal_atomic_percent": {"Hf": 36.54, "N": 30.77, "O": 30.77, "Si": 1.92}, "how_its_cells_were_made": "The learned potential PET-MAD-S 1.6 cooled 6 melts of about 104 atoms (starting temperature 4300 to 4500 K) at 94 to 300 K/ps, with its pressure corrected to DFT's, to 45% of their starting temperature, and then to 300 K in a few ps. VASP, in r²SCAN+rVV10 without spin, then relaxed each glass's atoms and volume at 0 K. Springs kept the hot anions from pairing. So fast a quench leaves more disorder than a real glass has, and the composition may really crystallise or unmix.", "cell": "Number 2 of 6. One cell's values scatter about the glass's.", "atoms_in_the_cell": {"Hf": 38, "N": 32, "O": 32, "Si": 2}, "structure": {"method": "A learned potential's quench, last relaxed in r²SCAN+rVV10 by our DFT code.", "cubic_cell_side_angstrom": 10.965, "positions_angstrom": {"Hf": [[1.32, 10.18, 9.03], [8.26, 6.04, 3.96], [3.68, 8.62, 5.7], [8.13, 4.66, 10.01], [9.73, 9.97, 6.65], [9.3, 1.93, 9.09], [9.6, 0.68, 3.28], [9.11, 7.7, 9.05], [6.31, 7.68, 7.54], [5.62, 4.04, 4.81], [6.99, 10.75, 8.27], [2.18, 0.03, 1.19], [10.93, 2.42, 0.75], [0.2, 4.93, 8.87], [5.24, 2.64, 8.0], [3.24, 2.77, 2.88], [0.28, 6.73, 5.84], [2.37, 3.95, 6.3], [5.56, 3.07, 10.82], [5.38, 5.49, 1.93], [7.81, 1.55, 5.78], [9.92, 10.25, 0.14], [4.46, 8.51, 2.36], [0.09, 3.71, 4.12], [8.07, 3.39, 1.99], [7.46, 8.88, 5.02], [4.54, 10.19, 10.07], [2.25, 7.82, 0.21], [5.94, 0.71, 2.77], [1.14, 0.73, 5.42], [4.16, 1.27, 5.69], [2.29, 4.88, 0.52], [2.12, 2.23, 9.25], [7.51, 8.89, 1.61], [8.48, 5.13, 6.84], [2.28, 6.25, 3.26], [10.08, 6.85, 1.11], [2.73, 7.08, 8.17]], "N": [[8.77, 0.84, 7.4], [5.74, 9.16, 8.84], [8.01, 9.0, 7.41], [8.46, 10.66, 4.96], [9.88, 6.06, 10.18], [2.23, 2.43, 4.75], [6.62, 1.87, 1.14], [9.05, 3.07, 0.05], [6.03, 10.22, 0.75], [3.72, 7.66, 4.03], [0.02, 1.05, 9.9], [1.5, 5.2, 4.9], [7.31, 6.64, 5.74], [2.2, 6.17, 9.9], [2.7, 0.42, 10.13], [0.21, 10.43, 4.19], [1.05, 3.68, 10.41], [2.81, 8.82, 9.18], [8.42, 10.83, 1.68], [10.01, 2.74, 2.61], [6.0, 1.05, 6.69], [5.07, 2.2, 4.04], [6.7, 3.42, 9.09], [9.74, 5.1, 5.11], [3.63, 6.69, 1.47], [1.07, 6.49, 1.38], [8.17, 0.32, 9.99], [9.39, 3.93, 8.33], [4.4, 3.79, 6.46], [8.76, 8.4, 0.06], [6.86, 4.73, 3.27], [6.66, 4.66, 0.55]], "O": [[3.09, 10.59, 5.34], [10.37, 8.79, 2.08], [10.38, 9.27, 8.79], [9.2, 5.44, 2.15], [6.06, 9.69, 3.41], [3.2, 1.58, 7.45], [3.9, 0.7, 2.31], [0.89, 9.44, 10.95], [7.73, 1.81, 3.57], [6.1, 7.41, 1.85], [3.58, 9.36, 0.73], [10.07, 6.46, 7.57], [1.13, 3.16, 7.71], [0.81, 7.6, 3.97], [9.87, 8.26, 5.61], [0.7, 10.83, 7.14], [7.34, 3.59, 5.99], [1.69, 4.24, 2.5], [0.03, 0.42, 1.57], [7.53, 6.32, 8.57], [5.47, 0.97, 9.44], [10.45, 1.96, 5.09], [1.48, 5.62, 7.38], [4.38, 7.05, 7.11], [1.98, 9.33, 2.48], [8.19, 7.96, 3.33], [4.1, 3.86, 1.17], [1.96, 2.02, 1.47], [1.85, 8.03, 6.54], [5.65, 9.0, 5.96], [3.87, 3.21, 9.53], [4.11, 4.77, 3.58]], "Si": [[7.27, 0.42, 0.44], [0.55, 9.05, 3.23]]}}, "density": {"method": "The volume that VASP's r²SCAN+rVV10 gave after the learned potential's quench.", "known_error": "It was 4% from the measured density (root mean square) in 45 oxide glasses and dense films.", "g_per_cm3": 9.82}, "thermal_conductivity": {"method": "Calculated by the harmonic theory of Allen and Feldman, in r²SCAN+rVV10 without spin, by our plane-wave PAW DFT code. That relaxed the cell's atoms again at its volume, to 0.003 eV/Å, and found its force constants by perturbation theory, at 500 eV and Γ. They were interpolated to 4×4×4 wavevectors, with the long-ranged forces of the Born charges. A mode's diffusivity sums its couplings to the others by the heat flux, and we gave that sum's delta function a Gaussian's standard deviation of 1.1 meV, which is four spacings of the lower half of the modes. The modes have Bose–Einstein statistics, and the structure is frozen at every temperature. Anharmonicity, the long free paths of sound waves, any electrons' heat and a film's interfaces are left out.", "known_error": "It usually reads low, and it failed its check on films. For about 55 bulk oxide glasses at room temperature, it gave a median 0.8 of the measured value, and 0.65 to 1.1 for eight in ten. About a quarter of those were measured as diffusivities, which we multiplied by our own heat capacities. For 19 oxide and nitride films the median was 0.8 too, but that range was 0.5 to 1.6, and it predicted the changes between one laboratory's films no better than assuming none. In–Zn and In–Ga–Zn oxides read 0.45 to 0.75, and no oxide of Hf or Zr could be checked. Other temperatures are nearly unchecked, and the cold values can be much lower still, as Si₃N₄'s was at 100 K.", "at_300_k_w_per_m_k": 0.825, "along_x_y_and_z_at_300_k_w_per_m_k": [0.817, 0.77, 0.89], "by_temperature_w_per_m_k": {"100 K": 0.413, "150 K": 0.561, "200 K": 0.676, "250 K": 0.762, "300 K": 0.825, "400 K": 0.906, "500 K": 0.951, "600 K": 0.978}}, "dielectric_response": {"method": "Perturbation theory in r²SCAN+rVV10 by our DFT code, on a shifted 2×2×2 mesh, with the ions' part from the harmonic modes at Γ. One soft mode can dominate that part in a cell.", "known_error": "These weren't themselves checked against measurements. In 356 oxide cells both constants were a median 2% above those of a method in VASP, whose static constant erred by about 25% against measured oxides. That one was 1.6 to 1.8 times too high for five of nine films with much La or Zr, and only 0.4 to 0.6 of the four highest measured constants, those of Nb₂O₅, SrTa₂O₆, LaLuO₃ and a bismuth borate.", "electronic_dielectric_constant": 5.89, "static_dielectric_constant": 24.6, "mean_born_charges_e": {"Hf": 4.88, "N": -3.31, "O": -2.7, "Si": 3.44}}, "notes_on_the_results": {"remarks": ["1 of the 6 melts showed Bragg peaks at first, and ended amorphous only when cooled again, faster."]}, "run_times": ["r²SCAN+rVV10 relaxation, perturbation theory with a field and Allen–Feldman sums in our DFT code (104 atoms): 1,094 s on 16 vCPUs (AMD EPYC)."]}